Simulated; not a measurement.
{"formula": "Ca2ZnFeSi4O12", "space_group": "C2", "property": "band gap and magnetic moments under pressure", "method": {"name": "r²SCAN+U (U = 2.5 eV on Fe), from cells of slightly less and more volume with the shape and atoms relaxed, at 0 K", "program": "dft", "known_error": "In our tests of r²SCAN on nine mostly stiff crystals without moments, the gap's dE/d ln V was on average 1.0 eV from the measured one and its dE/dP 7 meV per GPa, though a soft crystal's error per GPa can be many times that, and those tests say nothing of a magnet's slopes."}, "notes": ["The remaining notes are on the crystal's structure and ground state.", "In our tests on oxides, the gap in r²SCAN with a U missed measured ones by 0.5 eV on average, and was about as often too wide as too narrow.", "r²SCAN+U can choose the wrong magnetic order, or give one to a crystal that really has none."], "values": {"gap_slope_with_pressure_meV_per_GPa": 16.1, "gap_slope_with_log_volume_eV": -1.81, "least_direct_gap_slope_with_log_volume_eV": -1.81, "log_moment_slope_with_log_volume": 0.0, "hydrostatic_bulk_modulus_GPa": 112}, "structure": {"cell": {"a": 9.825, "b": 8.993, "c": 5.261, "beta": 105.33}, "sites": [["Ca", "2a", 0, 0, 0], ["Ca", "2b", 0, 0.5988, 0.5], ["Zn", "2a", 0, 0.3922, 0], ["Fe", "2b", 0, 0.2059, 0.5], ["Si", "4c", 0.2124, 0.705, 0.0168], ["Si", "4c", 0.2131, 0.89, 0.5185], ["O", "4c", 0.1174, 0.3891, 0.3956], ["O", "4c", 0.1186, 0.2093, 0.9032], ["O", "4c", 0.138, 0.5495, 0.9254], ["O", "4c", 0.1377, 0.0445, 0.427], ["O", "4c", 0.1491, 0.8165, 0.7543], ["O", "4c", 0.1509, 0.7782, 0.2561]], "relaxed_in": "r²SCAN+U (U = 2.5 eV on Fe)", "starting_structure": "a calculated one from the Materials Project"}, "ground_state": {"method": "r²SCAN+U", "program": "dft", "energy_above_hull_meV_per_atom": 6, "band_gap_eV": 3.03, "magnetic_order": "antiferromagnetic"}, "notes_on_the_results": {"notes": ["With 2% less and more volume (steps of 0.02 in ln V), and the shape and atoms relaxed, in the same magnetic order, the pressure changes by +2.41 and −2.08 GPa, which is a bulk modulus of 112 GPa. Each 1% of volume changes a by 0.32%, b by 0.42% and c by 0.37%, and the angles too.", "The r²SCAN+U gap changes by +38 meV when squeezed and by −34 meV when stretched, so dE/d ln V is −1.81 eV and dE/dP is 16.1 meV per GPa.", "The gap stays direct, so the least direct gap has nearly the same slope.", "The integral of the spin density's size, which is 0.20 μB per atom, changes by −0.01% when squeezed and by +0.01% when stretched, so d ln m/d ln V is 0.00."]}, "run_times": {"this_property": ["r²SCAN+U relaxation in a fixed cell, 7 runs (40 atoms, 84 k-points, spin-polarised): from 68 s (2 steps) to 2.7 min (6 steps) on 16 vCPUs (AMD EPYC), summing to 13 min.", "r²SCAN+U single point with band energies, 3 runs (40 atoms, 84 k-points, bands at 56 k-points, spin-polarised): 88 s to 1.7 min each on 16 vCPUs (AMD EPYC), summing to 4.9 min.", "Together these used 4.9 vCPU-hours."]}}